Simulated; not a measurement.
{"formula": "KMnAsCl6", "space_group": "P312", "property": "magnetic ground state among collinear orders", "method": {"name": "r²SCAN+U+rVV10 (U = 1.7 eV on Mn)", "program": "dft", "known_error": "On oxides and halides with a U in our tests, it told rightly whether a magnet has a net moment or is an antiferromagnet in 158 of 184, missed measured ordered moments by 0.3 μB on average, and gave an order to 10 of 11 that really have none. Its competing phases and elements may have used any of our builds. Put on one zero, their energies agreed within 0.13 meV per atom in nine of ten, but about one magnetic run in fifty ended in another state."}, "notes": ["The moments are spins alone, and a site's is that within a sphere whose radius is about 0.4 of its atom's shortest bond.", "In our tests on five chlorides and bromides, the gap in r²SCAN with a U was up to 1.5 eV too narrow."], "caution": "Some of these results are doubtful; see the notes after them.", "values": {"magnetic_order": "antiferromagnetic", "kind_of_order_is_decided_in_this_method": false, "net_moment_μB_per_formula_unit": 0.0, "site_moments_μB": {"Mn": [4.49, -4.49]}, "list_of_orders": [{"order": "the ground state's order (spins opposed in 2/3 of the Mn–Mn pairs at 6.53 Å and none at 6.68 Å)", "energy_meV_per_magnetic_atom": -0.4}, {"order": "spins opposed in 2/3 of the Mn–Mn pairs at 6.53 Å and all at 6.68 Å", "energy_meV_per_magnetic_atom": -0.4}, {"order": "spins opposed in none of the Mn–Mn pairs at 6.53 Å and all at 6.68 Å", "energy_meV_per_magnetic_atom": -0.1}, {"order": "parallel spins", "energy_meV_per_magnetic_atom": 0}]}, "structure": {"cell": {"a": 6.531, "c": 6.679}, "sites": [["K", "1a", 0, 0, 0], ["Mn", "1d", "1/3", "2/3", 0.5], ["As", "1f", "2/3", "1/3", 0.5], ["Cl", "6l", 0.3725, 0.0036, 0.7159]], "relaxed_in": "r²SCAN+U+rVV10 (U = 1.7 eV on Mn)", "starting_structure": "a calculated one from the Alexandria database"}, "ground_state": {"method": "r²SCAN+U+rVV10", "program": "dft", "energy_above_hull_meV_per_atom": 57}, "notes_on_the_results": {"notes": ["By their coarse meshes of k-points, the list's energies can be several meV off.", "The lowest orders that were compared lie within 1 meV per magnetic atom of each other, so in this method the crystal would order only below about 10 K, if at all, unless other pairs of spins couple more strongly.", "The magnetic order is undecided, since the lowest states are too close to rank with confidence. One of them has a net moment of 5.0 μB per formula unit, and the values are for another. Spins are opposed in 2/3 of the Mn–Mn pairs at 6.53 Å and in none at 6.68 Å. The spins form alternating (100) layers, 5.7 Å apart. With its spins parallel, the net moment is 5.00 μB per formula unit, which counts the spin outside the spheres too.", "This is the lowest state found from four collinear starts. The list's distances and energies, per Mn, are from rougher runs with fewer k-points, on the structure relaxed from parallel spins. With the full k-points, and relaxed only where that promised a gain, this state lies 0.4 meV per Mn below parallel spins. Relaxing this order promised next to no gain, so its structure is the one to which the parallel start relaxed. The gap depends on the order: in r²SCAN+U+rVV10 and on the same k-points, another state, with a net moment of 5.0 μB per formula unit, has a gap that is 0.05 eV narrower."]}}